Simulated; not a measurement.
{"film": "amorphous In–Ge oxide (In:Ge = 5:1)", "defect": "an oxygen vacancy", "series": "Oxygen vacancies in amorphous In–Ge oxide (In:Ge = 5:1), from site to site", "method": "Plane-wave PAW DFT in our DFT code, at the one k-point (¼, ¼, ¼) and at the film's own fixed lattice. r²SCAN found the structures, with the middle of a smooth cutoff at 330 eV in the searches and then at 540 eV. HSE06, DD-PBE0 and HISS are single points at those structures, at 510 eV. DD-PBE0 has 1/ε∞ = 0.26 of exact exchange, by the film's calculated ε∞, and HISS is a double range-separated hybrid. An even number of electrons was relaxed without spin, and then tested for a lower magnetic state in r²SCAN, but in the hybrids only at saddles with a narrow gap. \"HSE06, relaxed\" is no single point, but has each structure converged again in HSE06. At each charge DFT relaxed starting structures about the site, and for a full shell that stayed there a learned potential proposed more. The lowest form at the site was taken, which needn't be the lowest in the cell. Where hops were searched, it then settled, step by step, into any lower minimum that it reaches with its electrons kept, either over less than 0.2 eV or, if that minimum is no hop away, by a way no higher than its lowest hop. Values are for the settled form unless they say otherwise. A vacancy lies at that O site of the perfect film which is left over when all O are matched to those by the least movement, so it can move while trapped electrons stay on some of the same metals. An ionised one often settles at another site, and its main level then includes that move. Annealing, which wasn't done, would let an ionised one find lower sites and the glass close up further about it, and so raise its levels. Where no other start held two electrons, some moved metals or an O by 1 to 3 Å to make room for them, and how fast such a form arises is unknown. A formation energy has the Fermi level at the conduction edge, counts O from ½O₂ and H from ½H₂ at rest, and has Kumagai and Oba's correction for a charge's images. A level (q/q′) is the Fermi level at which those charges tie. Levels are counted from the same method's conduction edge in the perfect cell, with its atoms at rest, so a negative one is in the gap and a positive one in the band. That edge is at Γ, from a 2×2×2 mesh. Electrons that spread over more than a quarter of the atoms are the band's, and give no value. Atoms' shares and charges, lengths and harmonic wavenumbers are r²SCAN's. A free energy adds the ideal gas and three modes for each atom that comes or goes, and no other change in the film's vibrations or edges. To see whether the glass itself had relaxed, each full shell's form was undone, with any missing O put back in the best of up to 25 holes. A form one hop away wasn't, and may include such a gain. It's the end of one of the lowest few hops, and others may end lower. A metal counts as bonded to O and to H within 2.65 and 2.45 Å for In and 2.35 and 2.1 Å for Ge. A bond to O is broken or made if it passes that by 0.15 Å on both sides. Coordinates are in Å from the O, the vacant site, the H or the middle of two H.", "film's_making": "The film is modelled by 6 cubic and periodic cells of 155 atoms, with no surface and no hydrogen of their own. They're fully oxidised (In at +3, Ge at +4), so no cation dopes them, and they have no carriers. A learned potential cooled each from a melt, at 30 K/ps from 1,900 to 700 K, at no pressure. Its cations began mixed at random, and cells so small can't show whether they would separate. 1 more of this film's cells was dropped for beginning to crystallise. r²SCAN relaxed the cells to zero pressure, though a cube keeps a shear stress, mostly of 1 to 2 GPa, and aged them: it put a vacancy (neutral, and +2) or a proton at each O, or a hydride beside each metal atom, relaxed, undid that and relaxed again, and kept forms that were over 0.04 eV lower with no O–O or metal–metal bond. A wider search can still find lower ones. A sputtered or ALD film isn't made so, and its structure may differ.", "known_errors": "A random sample of defects was repeated, across some tens of amorphous oxides of In or Sn with various other cations. At the same structures, 34 r²SCAN levels differed in VASP by 0.03 eV, and 70 formation energies by 0.05 (root mean squares; 2 and 4% of the gap). From each method's conduction edge, 136 levels lay on average 0.53 eV higher in r²SCAN than in the RPA with G₀W₀'s edge, and 0.38 higher in HSE06 (20 and 14% of G₀W₀'s gap). DD-PBE0's and HISS's differed from the RPA's by 2 and 4% of it (root mean squares), though their gaps are 19 and 23% wider. None of those was a one-electron level, or that of a hydroxyl's own search. The following tests are of the same methods in amorphous In–Ga–Zn oxides, and not in this film. At 34 sites r²SCAN's search was repeated with twice the effort and another seed. Of their 60 forms, 49 kept their energy within 0.05 eV. Seven came out lower, by up to 0.4 eV (about 30% of r²SCAN's gap), and four higher, by up to 0.75. Forms in five compositions were relaxed again in cells eight times as large, in r²SCAN at the lower cutoff and with no new search. Some bare vacancies then gave their electrons to the band, and fell by 0.4 to 1.5 eV (30% of r²SCAN's gap or more), so the small cell can hold forms that a film wouldn't. They were all three neutral ones whose filled level lay within 0.3 eV of the conduction edge, three of 13 from there to 0.7, and seven of nine at +1 within 0.6, but none of 13 deeper forms. With electrons kept at the defect, 39 levels moved by 0.05 eV (root mean square; 4% of that gap), and 81 formation energies by 0.06, but 20 others, in which more than five atoms move over 0.5 Å, by 0.18 (15%). Where the ionised vacancy barely stays at its site, how far it settles depends on the search. ", "lab_check": "Nothing that this method gives for defects in this film has been checked against measurements. Against six measured amorphous oxides with Sn or Mg, HSE06's gaps were on average 31% too narrow, and HISS's and DD-PBE0's 12 and 15% off (root mean squares). What follows is of the same method in oxides of In, Ga and Zn alone. We found no measured thermodynamic level or formation energy of this defect in an amorphous film, so those and their trends with composition are unchecked. In crystalline ZnO, each method makes the vacancy deep, with no stable +1 charge, as is observed. Its filled level's depth there was 32% (1.0 eV) less than its absorption peak's energy in HSE06, which misses our bar of 0.8 eV, and 9 to 11% less in DD-PBE0 and HISS. With no bar set, 53 neutral vacancies' filled levels in amorphous InGaZnO₄ were compared with the mean optical depths of states in two sorts of transistor, which were put down to vacancies only by comparison with DFT. On average HSE06's were 17 and 31% too shallow, DD-PBE0's 36 and 13% too deep, and HISS's within 15%. HSE06's gap of amorphous InGaZnO₄ is 21% under measured ones, and DD-PBE0's and HISS's are 8 to 9% over.", "cell": {"atoms": "In50 Ge10 O95", "side_Å": 12.72, "film's_density_g/cm³": 6.45}, "site": "cell 2, site 77 (In3), an O that was chosen at random, apart from its cell's others", "that_O_in_the_perfect_film": {"its_metals_(and_how_many_O_each_has)": "In at 2.07 Å (5 O), In at 2.17 Å (6 O), In at 2.17 Å (5 O)", "Bader_charge_e": -1.27, "electron's_potential_energy_over_the_mean_at_O_eV": 0.53, "atoms_within_3.5_Å_xyz": "O 0.00 0.00 0.00; In 1.14 -1.52 0.83; In -0.32 1.86 1.07; In 0.36 -0.23 -2.12; O 1.65 -1.67 -1.37; O -2.61 0.58 -0.86; O 0.05 0.67 2.77; O 1.02 2.82 -0.14; O -2.23 -1.93 0.95; In -1.58 -0.80 2.61; O -0.08 1.81 -2.70; In -2.70 -1.48 -1.18; O 3.14 -0.84 0.98; O 0.13 -2.01 2.75; O -1.29 -1.60 -2.73; O -2.32 1.73 1.90"}, "cell's_gap_eV": {"r²SCAN": 1.2, "HSE06": 2.17, "DD-PBE0": 2.95, "HISS": 3.1, "HSE06, relaxed": 2.23}, "calculated_static_permittivity_in_the_correction": 15.0, "charges": [{"charge": "+2", "starting_structures": "22, of which 12 went to another place or bonding", "has_settled_at_another_O_site": {"its_metals_(and_how_many_O_each_has)": "In at 2.08 Å (6 O), In at 2.10 Å (6 O), In at 2.20 Å (5 O)", "Bader_charge_e": -1.25, "electron's_potential_energy_over_the_mean_at_O_eV": 0.57}, "from_the_chosen_site_Å": 2.85, "film's_change": {"furthest_move": "O by 1.49 Å", "move_over_0.5_Å": "5 O and 3 In", "bonds_broken": "6 In–O", "bonds_made": "8 In–O"}, "atoms_within_3.5_Å_xyz": "O 0.06 -0.59 -1.34; O -1.38 -0.24 1.32; In -1.57 -1.49 -0.30; In 0.40 0.08 2.26; In -0.71 1.06 -2.23; O 2.39 0.69 1.07; O 0.11 -2.76 0.06; O -2.48 1.00 -1.00; In 1.18 -2.24 -1.81; In -2.94 1.14 1.13; O 1.07 -1.91 2.72", "formation_energy_eV": {"r²SCAN": 1.07, "HSE06": 1.16, "DD-PBE0": 1.86, "HISS": 2.18, "HSE06, relaxed": 1.2}, "of_which_the_images'_correction_in_r²SCAN_eV": 0.34, "a_lower_form_one_hop_away": {"hop": "the vacancy moves", "barrier_in_r²SCAN_eV": 1.18, "formation_energy_eV": {"r²SCAN": 0.32, "HSE06": 0.35, "DD-PBE0": 1.04, "HISS": 1.23, "HSE06, relaxed": 0.4}}, "formation_energy_at_the_chosen_site,_before_it_settles_eV": {"r²SCAN": 1.03, "HSE06": 1.02, "DD-PBE0": 1.72, "HISS": 1.98, "HSE06, relaxed": 1.08}}, {"charge": "+1", "starting_structures": "3, of which 3 gave electrons to the conduction band", "no_form": "r²SCAN found none here, and the hybrids weren't tried."}, {"charge": "0", "starting_structures": "34, of which 25 gave electrons to the conduction band", "trapped_electrons": {"of_the_highest_filled_level": "In with 4 O has 17% (and gains 0.51 e), In with 4 O has 14% (and gains 0.50 e)", "closest_of_those_metals": "In–In at 3.02 Å, against 3.68 in the perfect film"}, "film's_change": {"furthest_move": "In by 0.65 Å", "move_over_0.5_Å": "1 In and 1 O", "bonds_broken": "5 In–O", "bonds_made": "3 In–O"}, "atoms_within_3.5_Å_xyz": "In -0.37 1.21 0.78; In 1.04 -1.46 0.82; O -2.19 0.58 -0.68; In 0.65 -0.24 -2.49; O 1.58 -1.62 -1.37; O 0.88 2.65 -0.04; O 0.05 0.46 2.76; O -2.23 -1.94 0.92; O -0.05 1.75 -2.72; In -2.63 -1.48 -1.29; In -1.58 -1.00 2.70; O -1.16 -1.44 -2.79; O -2.22 1.79 1.83; O 3.12 -0.92 0.97", "trapped_electrons'_Kohn–Sham_level_eV": {"r²SCAN": -0.29, "HSE06": -0.73, "DD-PBE0": -1.42, "HISS": -1.12, "HSE06, relaxed": -0.95}, "formation_energy_eV": {"r²SCAN": 3.33, "HSE06": 3.2, "DD-PBE0": 3.26, "HISS": 3.86, "HSE06, relaxed": 3.18}}], "level_(+2/0)_from_the_conduction_edge_eV": {"r²SCAN": 1.13, "HSE06": 1.02, "DD-PBE0": 0.7, "HISS": 0.84, "HSE06, relaxed": 0.99}, "that_level_with_the_lower_forms_one_hop_away_eV": {"r²SCAN": 1.51, "HSE06": 1.43, "DD-PBE0": 1.11, "HISS": 1.31, "HSE06, relaxed": 1.39}, "stable_charge_at_the_conduction_edge,_before_any_hop": {"r²SCAN": "+2", "HSE06": "+2", "DD-PBE0": "+2", "HISS": "+2", "HSE06, relaxed": "+2"}, "those_methods_agree_on_it": true, "levels_with_every_charge_at_the_chosen_site_eV": {"(+2/0)": {"r²SCAN": 1.15, "HSE06": 1.09, "DD-PBE0": 0.77, "HISS": 0.94, "HSE06, relaxed": 1.05}}, "notes": ["At charge +2, the film doesn't go back once the defect is undone, but in r²SCAN stays 0.08 eV over where it began.", "At charge 0, in r²SCAN, the highest filled level lies over the conduction edge or within 0.3 eV of it, so in a larger cell the band may take its electrons.", "At charge 0, r²SCAN's search found a way under 0.2 eV high on which it gives electrons to the conduction band."], "note_on_the_runs": "A run of rough relaxations has up to four, with the time of all and the steps of the longest.", "run_times": ["rough r²SCAN relaxations of a search, in our DFT code, 34 runs (154 to 155 atoms): 105 to 2,569 s each on 4 vCPUs (AMD EPYC, Intel Xeon).", "relaxations with a learned potential, and not DFT, 2 runs (154 atoms): 7 s each on one shared H100.", "r²SCAN relaxation and single point, in our DFT code, 5 runs (154 to 155 atoms): 131 to 362 s each on 8 vCPUs (AMD EPYC, Intel Xeon).", "single points in HSE06, DD-PBE0, HISS, with the search for lower states, in our DFT code, 4 runs (154 to 155 atoms): 35 to 60 s each on one H100.", "HSE06 relaxation and single point, in our DFT code, 4 runs (154 to 155 atoms): 21 to 26 s each on one H100.", "the molecule O₂ in each method, in our DFT code (2 atoms): 46 s on one H200.", "r²SCAN force constants by finite differences, in our DFT code (155 atoms): 375 s on 8 vCPUs (Intel Xeon).", "single points in r²SCAN, HSE06, DD-PBE0, HISS, with the search for lower states, in our DFT code (155 atoms): 118 s on one H100.", "single points in HSE06, with the search for lower states, in our DFT code (155 atoms): 48 s on one H100."]}